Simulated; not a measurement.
{"formula": "ZrCuAg", "space_group": "P-6m2", "property": "orbital make-up of the electronic states", "method": {"name": "r²SCAN, with Löwdin's projections of the states", "program": "our DFT code", "known_error": "In our tests on 61 crystals, our DFT code and VASP agreed within 0.05 eV on a centre and 1 point on a share nine times in ten, but another choice of orbitals often changes a share by 10 to 60% of itself, and typically moves a centre by 0.1 eV, or by 0.3 for an early metal's d and 0.7 for a metal's p."}, "notes": ["Our DFT code projects the states on free atoms' orbitals, made orthogonal by Löwdin's method, and our own script averages over energy, so counts and shares are approximate.", "A shell's centre is the mean energy of the middle 80% of its filled states, over all its element's atoms, and its marks are the means around their 10% and 90% points. Its count includes its share of the bonds, so a formally empty shell has one too.", "Energies are from the Fermi level, and states are counted down to −12 eV, or −17 for Zr 4d. A shell may have gaps between its marks, so its centre is a mean and needn't be a level. Weight in a distant band can pull a mark far out, and the centre too.", "Densities of states are of both spins, and are converged to about 5%, except beside narrow peaks and in dips. Those at the Fermi level are averaged over about 0.1 eV, so beside a steep edge they take in its tail.", "The rest of the states lies in shells that aren't named, such as most elements' outer s, or in no orbital, as between the atoms. Most metals' empty p shells aren't projected on, so their neighbours' counts and shares take in part of that weight."], "values": {"filled_shells": {"Zr 4d": {"electrons_per_atom": 3.3, "centre_eV": -1.8, "lower_mark_eV": -5.3, "upper_mark_eV": -0.2}, "Cu 3d": {"electrons_per_atom": 9.7, "centre_eV": -2.82, "lower_mark_eV": -3.8, "upper_mark_eV": -2.2}, "Ag 4d": {"electrons_per_atom": 9.7, "centre_eV": -5.38, "lower_mark_eV": -6.1, "upper_mark_eV": -3.7}}, "states_at_the_fermi_level_per_eV_per_atom": 0.63, "mean_states_per_eV_per_atom_in_ranges_from_the_fermi_level": {"−1.5 to 0 eV": 0.66, "−0.3 to 0 eV": 0.79, "0 to 0.3 eV": 0.51, "0 to 1.5 eV": 0.48}, "shares_at_the_fermi_level_percent": {"Zr 4d": 65, "Cu 3d": 5, "Ag 4d": 3, "the rest": 27}, "states_at_the_fermi_level_per_eV_per_atom_of_its_element": {"Zr 4d": 1.23, "Cu 3d": 0.088, "Ag 4d": 0.057}}, "structure": {"cell": {"a": 4.533, "c": 2.847}, "sites": [["Zr", "1a", 0, 0, 0], ["Cu", "1d", "1/3", "2/3", 0.5], ["Ag", "1f", "2/3", "1/3", 0.5]], "relaxed_in": "r²SCAN", "starting_structure": "a calculated one from the Alexandria database"}, "ground_state": {"method": "r²SCAN", "program": "our DFT code", "energy_above_hull_meV_per_atom": 81, "magnetic_order": "none"}, "notes_on_the_results": {"notes": ["Within 1.5 eV of the Fermi level the density of states, per eV and atom and averaged over about 0.1 eV, is highest (0.89) at −0.30 eV. It stays above half of that from −1.08 to +0.23 eV. Within 1.5 eV of the Fermi level it is lowest (0.31) at +0.55 eV."]}, "run_times": {"this_property": ["Our DFT code, r²SCAN single point with density of states (3 atoms, 972 k-points, 6,647-point k-mesh for the density of states): 23 s on 4 vCPUs (Intel Xeon)."]}}